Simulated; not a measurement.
{"formula": "Zr5CoPt2", "space_group": "Pbam", "property": "relaxed structure and formation energy", "method": {"name": "r²SCAN", "program": "dft", "known_error": "On alloys and other crystals with few anions or none in our tests, it missed measured formation enthalpies by 0.05 eV per atom and volumes by 1.5% on average. Its competing phases and elements may have used any of our builds. Put on one zero, their energies agreed within 0.13 meV per atom in nine of ten, but about one magnetic run in fifty ended in another state."}, "notes": ["The values with spin–orbit coupling rest on a further run, with no atom moved. All the others leave it out.", "The hull is built from a list of measured and predicted phases of these elements, in the same method. Most of those were relaxed by a learned potential and then loosely by DFT, which in a few left the potential's cell as it was.", "In our tests the cohesive energies of 22 transition metals missed by 0.4 eV per atom on average, and a compound carries its elements' errors in proportion.", "The states at the Fermi level are averaged over about 0.1 eV.", "A label such as Zr1 counts that element's sites, in the structure's order.", "The formation energy is relative to ω-Zr (lower in r²SCAN than its usual form), ferromagnetic fcc Co (lower in r²SCAN than its usual form) and fcc Pt.", "Our list of phases has no other structure of this formula, so none was compared.", "r²SCAN puts the magnetic metals Cr, Fe and Co too low in energy beside many of their compounds, so one that has been made can seem unstable, most of all where that element is among its competing phases. In our tests, the formation energies of CoSb, Co₂P, Zr₂Co, HfCo₂, FeGe, FeSi and Cr₃Si lay about 0.1 to 0.2 eV per atom above measured ones, but those of Pt's alloys with Cr or Fe (CrPt₃, FePt, FePt₃ and Fe₃Pt) lay about as far below."], "values": {"formation_energy_eV_per_atom": -0.637, "energy_above_hull_meV_per_atom": 62, "cohesive_energy_eV_per_atom": 6.2, "band_gap_eV": 0.0, "states_at_fermi_level_per_eV_per_atom": 0.85, "unenhanced_sommerfeld_coefficient_mJ_per_K2_per_mol_of_atoms": 2.0, "density_g_per_cm3": 9.5, "volume_Å3_per_atom": 19.78, "magnetic_order": "none", "formation_energy_with_spin_orbit_eV_per_atom": -0.642, "band_gap_with_spin_orbit_eV": 0.0, "states_at_fermi_level_with_spin_orbit_per_eV_per_atom": 0.81, "dimensions_of_bonding": 3, "is_polar": false, "nearest_neighbours_Å": {"Zr–Co": 2.44, "Zr–Pt": 2.74}, "neighbours": {"Zr1": "4 Pt at 2.74 Å and 8 Zr (4 at 3.18, 2 at 3.43 and 2 at 3.56 Å)", "Zr2": "1 Co at 2.58 Å, 4 Pt (2 at 2.84 and 2 at 2.86 Å) and 10 Zr at 3.35 to 3.71 Å", "Zr3": "2 Co at 2.44 Å (99° apart), 3 Pt (1 at 2.96, 1 at 3.23 and 1 at 3.31 Å) and 11 Zr at 3.17 to 3.71 Å", "Co": "6 Zr (4 at 2.44 and 2 at 2.58 Å) [octahedron, angles 81 to 99°]", "Pt": "9 Zr at 2.74 to 3.31 Å"}, "shortest_distances_of_other_pairs_Å": {"Co–Co": 3.71, "Pt–Pt": 3.71}, "lowest_mixture_of_other_formulas": [{"formula": "Zr2Pt", "space_group": "I4/mcm", "share_of_atoms": 0.75, "formation_energy_eV_per_atom": -0.825, "structure_is_by_analogy": true}, {"formula": "ZrCo", "space_group": "Pm-3m", "share_of_atoms": 0.25, "formation_energy_eV_per_atom": -0.318, "structure_is_from": "the Materials Project"}], "energy_above_that_mixture_meV_per_atom": 62}, "structure": {"cell": {"a": 7.672, "b": 11.115, "c": 3.712}, "sites": [["Zr", "2a", 0, 0, 0], ["Zr", "4g", 0.1478, 0.2913, 0], ["Zr", "4h", 0.1792, 0.5706, 0.5], ["Co", "2c", 0, 0.5, 0], ["Pt", "4h", 0.0735, 0.8263, 0.5]], "relaxed_in": "r²SCAN", "before_relaxation": {"source": "a calculated one from the Alexandria database", "space_group": "Pbam", "cell": {"a": 7.333, "b": 10.661, "c": 4.084}, "sites": [["Zr", "2a", 0, 0, 0], ["Zr", "4g", 0.1462, 0.2901, 0], ["Zr", "4h", 0.1807, 0.5767, 0.5], ["Co", "2c", 0, 0.5, 0], ["Pt", "4h", 0.0712, 0.8305, 0.5]]}}, "notes_on_the_results": {"notes": ["DFT reaches this structure both by itself and after a learned potential has taken the relaxation's first steps. No distortion of lower symmetry was looked for, except any that an order of spins or orbitals brings, so the crystal may be unstable against one.", "No lower state came from starting with parallel or opposed spins."]}, "run_times": {"relaxation_and_ground_state": ["The learned potential PET-OMat, first guess at the structure, which DFT may not use (16 atoms): 13 s on 4 vCPUs (AMD EPYC).", "r²SCAN single point, 4 runs (16 atoms): from 30 s (120 k-points, light settings) to 55 s (36 k-points, spin-polarised) on 4 vCPUs (Intel Xeon), summing to 2.9 min.", "r²SCAN single point, 19 runs: from 8 s to 46 s (both of those: 16 atoms, 120 k-points, spin-polarised, light settings) on 16 vCPUs, summing to 6.6 min.", "r²SCAN relaxation, 3 runs (16 atoms): from 7 s (48 k-points, 2 steps) to 18 s (144 k-points, 7 steps) on 16 vCPUs (AMD EPYC), summing to 40 s.", "r²SCAN single point with band energies (16 atoms, 162 k-points, bands at 162 k-points): 19 s on 16 vCPUs (AMD EPYC).", "r²SCAN single point with density of states (16 atoms, 72 k-points, 576-point k-mesh for the density of states): 13 s on 16 vCPUs (AMD EPYC).", "r²SCAN+SOC single point with density of states (16 atoms, 72 k-points, 576-point k-mesh for the density of states): 48 s on 16 vCPUs (AMD EPYC).", "Together these used 2.5 vCPU-hours."]}}